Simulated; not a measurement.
{"formula": "Ba2In", "space_group": "Pnma", "property": "magnetic ground state among collinear orders", "method": {"name": "r²SCAN", "program": "dft", "known_error": "On metals with no moment on V to Ni or in an f shell in our tests, it told rightly whether a magnet has a net moment or is an antiferromagnet in 4 of 7, gave moments to 7 of 18 that have no magnetic order, and made weak magnets' moments several times too large."}, "notes": ["The moments are spins alone, and a site's is that within a sphere whose radius is about 0.4 of its atom's shortest bond.", "A label such as Ba1 counts that element's sites, in the structure's order."], "caution": "Some of these results are doubtful; see the notes after them.", "structure": {"cell": {"a": 8.241, "b": 5.926, "c": 10.975}, "sites": [["Ba", "4c", 0.0199, 0.25, 0.19], ["Ba", "4c", 0.1731, 0.25, 0.5752], ["In", "4c", 0.236, 0.25, 0.8955]], "relaxed_in": "r²SCAN", "starting_structure": "a calculated one from the Materials Project"}, "values": {"magnetic_order": "ferromagnetic", "kind_of_order_is_decided_in_this_method": false, "net_moment_μB_per_formula_unit": 0.5, "magnetisation_T": 0.044, "site_moments_μB": {"Ba1": 0.04, "Ba2": 0.04, "In": 0.14}, "spin_polarisation_at_fermi_level_percent": -17, "list_of_orders": [{"order": "parallel spins", "energy_meV_per_magnetic_atom": 0}, {"order": "no moments", "energy_meV_per_magnetic_atom": 3.6}]}, "ground_state": {"method": "r²SCAN", "program": "dft", "energy_above_hull_meV_per_atom": 10}, "notes_on_the_results": {"notes": ["By their coarse meshes of k-points, the list's energies can be several meV off.", "The polarisation is averaged over about 0.1 eV, and is negative since it favours the minority spin.", "Learned potentials relaxed some other structures of this formula and put them higher, and DFT didn't calculate them, so one may still be lower.", "The magnetic order is undecided, since the lowest states are too close to rank with confidence. One of them has no moments, and the values are for another. DFT often gives a metal weak moments that the real one lacks, so this one's may not be real.", "This is the lowest state found from 11 collinear starts. The list's distances and energies, per In, are from rougher runs with fewer k-points, on the structure relaxed from parallel spins. With the two compared states relaxed and with the full k-points, the best other state lies 3.6 meV per In higher. Most of the moment lies outside the spheres of the atoms that count as magnetic, so these energies aren't couplings between those atoms' spins."]}}